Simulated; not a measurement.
{"formula": "CaAl2", "space_group": "Fd-3m", "property": "electric field gradients and quadrupole couplings", "method": {"name": "r²SCAN", "program": "dft", "known_error": "In our tests on 74 crystals, 83 quadrupole couplings of various elements lay typically 10% from the measured ones, and within 25% four times in five, though small ones can be far off."}, "notes": ["The gradients are for atoms at rest. Vzz is the tensor's principal value of largest size. A coupling is the size of eQVzz/h, for the isotope's tabulated quadrupole moment Q (Stone, IAEA, INDC(NDS)-0833, 2021)."], "caution": "The crystal's structure or ground state is in some doubt; see the notes after the results.", "values": {"sites": {"Ca": {"Vzz_1e21_V_per_m2": 0.0}, "Al": {"Vzz_1e21_V_per_m2": 0.75, "asymmetry": 0.0, "Vzz_axis": "along ⟨111⟩", "isotope": "27Al", "quadrupole_coupling_size_MHz": 2.64, "highest_NQR_line_MHz": 0.793}}}, "structure": {"origin_choice": 2, "cell": {"a": 7.983}, "sites": [["Ca", "8a", 0.125, 0.125, 0.125], ["Al", "16d", 0.5, 0.5, 0.5]], "relaxed_in": "r²SCAN", "starting_structure": "a measured one from the Crystallography Open Database"}, "ground_state": {"method": "r²SCAN", "program": "dft", "energy_above_hull_meV_per_atom": 0, "magnetic_order": "none"}, "notes_on_the_results": {"notes": ["By Löwdin's projections, Al's p orbital along the axis of Vzz holds 0.66 electrons, and the two across it 0.83 each on average. These counts move charge from anions to cations, so they compare only between sites with like neighbours, and to about 0.03 electron. So small an imbalance says little about the gradient.", "The remaining notes are on the crystal's structure and ground state.", "Learned potentials relaxed some other structures of this formula and put them higher, and DFT didn't calculate them, so one may still be lower."]}, "run_times": {"this_property": ["r²SCAN single point with electric field gradients, 2 runs (6 atoms): 4 s (11×11×11 k-mesh) and 8 s (15×15×15 k-mesh) on 4 vCPUs (Intel Xeon).", "r²SCAN single point (6 atoms, 9×9×9 k-mesh): 3 s on 4 vCPUs (Intel Xeon).", "Together these used 60 vCPU-seconds."]}}